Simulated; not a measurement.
{"material": "amorphous SiO₂/largely crystalline HfO₂ with an oxide layer of 50% Al and 50% Ra", "family": "dipole layers between amorphous silica and largely crystalline hafnia", "design": {"dopant": "Ra", "codopant": "Al", "share": 50}, "added_cations_1e14_per_cm2": {"Al": 3.63, "Ra": 3.63}, "method": "Learned potentials made this structure. NEP89 quenched the two films, and PET-MAD relaxed them, and then, with every mass set to 25 u, melted the middle of the stack at 5000 K, held it at 3200 K for 4.5 ps, cooled it to 1400 K in 9 ps and then to 100 K, and relaxed it. r²SCAN at 500 eV (PAW, Γ point, dipole correction) then relaxed it for up to 12 steps, towards 0.12 eV/Å. Atoms tagged 0 stayed where the potentials put them, and those tagged 2 moved as one body. The undoped stacks' and crystalline oxides' values were calculated beforehand in the DFT code, with the same PAW files. A threshold shift is the vacuum step of a blank, which is the same stack with a layer of HfO₂, less this stack's.", "check_against_measurements": "This method missed its check: for six elements, differences between mean shifts were 0.32 V off, where 0.25 was allowed and predicting no change gives 0.44. That supports a large change's direction, and not its size. The other quantities are unchecked. Measured with Al alone, in other stacks: +40 mV for each 10¹⁴/cm² (Suarez-Segovia et al., IEEE Electron Device Letters), and +0.12 V for 0.56 nm of its oxide (Zheng et al., IEEE Transactions on Electron Devices, 2022). No measured shift was compared for Ra.", "limits": "There is no silicon channel, gate metal or fixed charge, and the layer was put at the interface by hand. The potentials have no explicit long-range electrostatics. PET-MAD's energies favour large dipoles more than r²SCAN's do, so it probably exaggerates differences between layers. The slab's free faces can set its gap. The melt's height is fixed by an assumed volume for each oxide, which the added thickness mostly repeats.", "note": "This is one small glass. Its step scatters from glass to glass by 0.6 to 1.2 V, depending on the layer, so only the mean of many is a prediction. A state's shares are as the DFT code divides it among the atoms, and another division would give other shares.", "zero_of_the_shifts": "The blank only adds HfO₂ to HfO₂, which should shift nothing, yet its vacuum step lies 0.26 ± 0.05 V from that of the stack with no layer, for an unknown cause. So the zero of these shifts is unsure by about that much, and those from the blank were mostly more negative than the measured ones.", "threshold_shift_of_all_cells_V": {"mean": -0.494, "standard_error": 0.077, "cells": 127, "mean_from_the_stack_with_no_layer": -0.227}, "r2SCAN": {"vacuum_step_hafnia_less_silica_eV": -1.168, "slab_gap_eV": 4.383, "highest_filled_state_shares": {"O": 0.92, "Si": 0.0, "Hf": 0.04, "Ra": 0.03, "Al": 0.0}, "lowest_empty_state_shares": {"O": 0.39, "Si": 0.0, "Hf": 0.61, "Ra": 0.0, "Al": 0.0}, "threshold_shift_V": 0.17, "largest_force_left_eV_per_angstrom": 0.089, "dopants": {"Al": {"effective_coordination_number": 3.85, "oxygen_bond_angstrom": 1.78, "share_of_its_oxygens_on_Si": 0.46, "share_of_its_oxygens_on_Hf": 0.38}, "Ra": {"effective_coordination_number": 6.2, "oxygen_bond_angstrom": 2.846, "share_of_its_oxygens_on_Si": 0.27, "share_of_its_oxygens_on_Hf": 0.64}}, "Si_O_Si_bridges": 44, "oxygens_on_one_Si": 8, "O_O_bonds": 0}, "structure_from_the_learned_potentials": {"cell_angstrom": [10.5, 10.5, 29.0], "elements": "O O Si Si Si Si O Si O O O Si O O O O O O O O Si Si Si Si O O O O O O O Si O O O O O O Si O Si O O O Si Si Si Si O O Si Si Si O O O Si O O O O O O Si Si Si O O O O O O Hf O O O Hf O Hf O O Hf Hf O Hf O O O O Hf O Hf Hf O O O O O O O O O O O O O O O O Hf O O Hf Hf O Hf O O O O Hf Hf Hf O Hf Hf Hf Hf O O O O O O Hf O O O O Hf Hf O O Hf Ra O Al O Ra O Ra O Al O Ra O O O Al O O Al", "tags": "010000111110011101010010010000100010011011011011111011111011000100110000112111222221222122211122112221212111111212222112121212211211222112112121111111111111111111", "positions_angstrom": [[1.488, 1.186, 6.865], [3.376, 0.708, 10.342], [5.208, 3.607, 6.209], [2.001, 6.512, 8.43], [0.108, 1.765, 7.56], [2.524, 10.424, 6.639], [0.134, 1.992, 14.405], [9.44, 6.255, 10.621], [5.68, 4.144, 16.105], [1.955, 6.487, 13.584], [7.136, 9.005, 10.894], [10.142, 4.735, 7.859], [2.964, 9.984, 8.158], [9.494, 10.188, 10.43], [4.847, 7.448, 11.439], [8.318, 5.8, 11.766], [0.076, 7.246, 5.066], [6.816, 4.854, 13.859], [6.92, 10.474, 6.078], [4.946, 9.912, 12.24], [5.449, 0.636, 6.412], [6.545, 5.991, 6.351], [5.463, 4.015, 14.51], [3.738, 6.014, 6.074], [5.057, 3.62, 7.826], [6.675, 3.877, 9.817], [7.717, 6.801, 5.595], [5.443, 2.107, 5.732], [2.614, 6.814, 5.242], [1.752, 9.341, 5.707], [2.55, 7.034, 9.865], [5.653, 4.68, 8.889], [9.348, 0.839, 7.05], [1.266, 7.563, 7.434], [0.306, 8.525, 13.822], [9.539, 5.99, 7.039], [3.376, 6.123, 7.659], [10.31, 2.085, 11.753], [0.137, 2.957, 13.134], [9.103, 8.836, 6.18], [5.528, 8.906, 11.06], [0.186, 1.716, 9.177], [10.342, 3.314, 7.079], [2.177, 8.761, 12.068], [7.005, 2.627, 10.749], [9.23, 7.217, 5.995], [2.629, 5.038, 13.18], [8.058, 4.565, 12.774], [4.641, 5.425, 9.813], [9.45, 5.025, 9.481], [9.705, 1.324, 10.415], [4.172, 0.146, 9.037], [3.803, 6.414, 10.717], [8.207, 1.816, 10.048], [0.215, 6.79, 11.592], [3.192, 5.322, 11.725], [1.102, 7.691, 12.694], [7.96, 9.428, 8.275], [3.985, 4.708, 14.101], [9.018, 7.608, 9.833], [6.523, 4.466, 5.783], [3.907, 4.44, 5.646], [3.986, 0.092, 5.892], [8.39, 9.104, 9.828], [1.427, 7.761, 5.817], [8.323, 10.082, 6.848], [9.496, 4.149, 13.442], [7.626, 3.174, 12.133], [5.176, 6.732, 5.884], [1.083, 5.178, 8.47], [6.45, 5.825, 8.001], [5.37, 0.556, 8.031], [7.425, 1.658, 19.776], [3.902, 2.995, 18.07], [7.469, 4.179, 22.112], [9.453, 9.535, 16.284], [5.633, 9.516, 18.342], [8.082, 8.19, 18.639], [7.47, 7.96, 23.491], [0.474, 6.713, 21.91], [3.97, 4.185, 22.122], [5.72, 5.296, 22.395], [3.968, 7.963, 23.497], [0.546, 0.479, 18.208], [5.72, 0.051, 22.404], [0.47, 4.184, 22.121], [9.219, 1.414, 23.884], [2.265, 2.806, 20.001], [2.218, 1.419, 23.891], [3.969, 2.715, 23.515], [5.72, 1.416, 23.881], [0.63, 6.866, 19.856], [7.315, 6.795, 19.818], [0.426, 3.152, 18.321], [2.22, 9.111, 23.928], [2.219, 3.863, 23.934], [5.693, 2.838, 19.856], [9.362, 4.471, 16.534], [9.216, 3.859, 23.933], [0.472, 9.438, 22.111], [3.962, 1.466, 21.928], [5.711, 8.071, 19.81], [2.218, 6.669, 23.875], [3.817, 8.279, 18.173], [7.468, 1.461, 21.926], [9.157, 2.838, 20.077], [0.077, 6.95, 15.924], [5.668, 5.51, 20.212], [7.522, 3.036, 18.135], [9.165, 4.269, 18.588], [5.722, 0.322, 20.221], [3.958, 6.714, 21.911], [9.265, 9.772, 18.297], [0.471, 7.961, 23.496], [5.722, 9.107, 23.923], [2.22, 0.057, 22.409], [7.47, 9.434, 22.105], [2.285, 8.057, 20.076], [9.211, 0.278, 20.188], [3.968, 9.438, 22.112], [2.142, 9.507, 18.561], [0.469, 2.714, 23.516], [3.972, 1.65, 19.754], [9.221, 6.664, 23.863], [0.478, 1.74, 19.812], [9.22, 5.295, 22.395], [2.219, 5.301, 22.4], [3.983, 6.914, 19.755], [4.006, 5.568, 18.21], [5.723, 3.861, 23.934], [7.333, 5.565, 18.219], [2.214, 0.285, 20.23], [5.718, 6.667, 23.862], [0.471, 1.466, 21.929], [7.469, 2.712, 23.512], [2.243, 5.526, 20.197], [3.943, 0.28, 18.208], [9.218, 9.104, 23.921], [9.211, 5.777, 20.184], [2.277, 4.233, 18.469], [9.221, 0.051, 22.404], [5.465, 2.465, 13.974], [7.468, 6.708, 21.908], [5.65, 4.197, 18.306], [8.352, 1.954, 15.741], [1.573, 3.8, 13.139], [3.079, 10.249, 11.836], [7.413, 0.333, 18.158], [7.902, 7.012, 15.915], [4.882, 9.288, 9.659], [3.787, 7.501, 15.688], [1.917, 4.482, 16.416], [0.402, 5.356, 16.474], [3.237, 1.019, 13.069], [2.444, 1.694, 15.618], [1.863, 9.238, 16.396], [5.747, 1.767, 11.193], [0.272, 8.462, 18.725], [0.36, 8.656, 15.598], [0.501, 5.648, 18.28], [5.976, 8.764, 16.572], [4.928, 1.33, 12.657]]}, "structure_after_r2SCAN": {"cell_angstrom": [10.5, 10.5, 29.0], "elements": "O O Si Si Si Si O Si O O O Si O O O O O O O O Si Si Si Si O O O O O O O Si O O O O O O Si O Si O O O Si Si Si Si O O Si Si Si O O O Si O O O O O O Si Si Si O O O O O O Hf O O O Hf O Hf O O Hf Hf O Hf O O O O Hf O Hf Hf O O O O O O O O O O O O O O O O Hf O O Hf Hf O Hf O O O O Hf Hf Hf O Hf Hf Hf Hf O O O O O O Hf O O O O Hf Hf O O Hf Ra O Al O Ra O Ra O Al O Ra O O O Al O O Al", "tags": "010000111110011101010010010000100010011011011011111011111011000100110000112111222221222122211122112221212111111212222112121212211211222112112121111111111111111111", "positions_angstrom": [[1.488, 1.186, 6.865], [3.331, 0.671, 10.326], [5.208, 3.607, 6.209], [2.001, 6.512, 8.43], [0.108, 1.765, 7.56], [2.524, 10.424, 6.639], [-0.116, 1.867, 14.26], [9.295, 6.14, 10.499], [5.401, 4.044, 15.827], [1.766, 6.353, 13.368], [7.073, 8.961, 10.898], [10.142, 4.735, 7.859], [2.964, 9.984, 8.158], [9.446, 10.083, 10.415], [4.77, 7.412, 11.445], [8.15, 5.649, 11.591], [0.076, 7.246, 5.066], [6.587, 4.723, 13.592], [6.92, 10.474, 6.078], [4.827, 9.87, 12.175], [5.449, 0.636, 6.412], [6.545, 5.991, 6.351], [5.243, 3.879, 14.243], [3.738, 6.014, 6.074], [5.057, 3.62, 7.826], [6.67, 3.826, 9.774], [7.717, 6.801, 5.595], [5.443, 2.107, 5.732], [2.614, 6.814, 5.242], [1.752, 9.341, 5.707], [2.566, 7.086, 9.819], [5.653, 4.68, 8.889], [9.348, 0.839, 7.05], [1.266, 7.563, 7.434], [0.009, 8.364, 13.529], [9.539, 5.99, 7.039], [3.376, 6.123, 7.659], [10.156, 1.999, 11.648], [-0.049, 2.856, 13.028], [9.103, 8.836, 6.18], [5.457, 8.863, 11.039], [0.165, 1.641, 9.162], [10.342, 3.314, 7.079], [2.01, 8.649, 11.928], [6.933, 2.491, 10.61], [9.23, 7.217, 5.995], [2.42, 4.9, 12.948], [7.899, 4.415, 12.61], [4.684, 5.444, 9.825], [9.374, 4.917, 9.374], [9.618, 1.218, 10.334], [4.172, 0.146, 9.037], [3.754, 6.384, 10.684], [8.124, 1.678, 9.888], [0.111, 6.629, 11.373], [3.005, 5.222, 11.506], [0.922, 7.558, 12.499], [7.96, 9.428, 8.275], [3.789, 4.585, 13.835], [8.854, 7.505, 9.745], [6.523, 4.466, 5.783], [3.907, 4.44, 5.646], [3.986, 0.092, 5.892], [8.318, 9.032, 9.817], [1.427, 7.761, 5.817], [8.323, 10.082, 6.848], [9.339, 4.078, 13.294], [7.542, 2.97, 12.026], [5.176, 6.732, 5.884], [1.083, 5.178, 8.47], [6.45, 5.825, 8.001], [5.37, 0.556, 8.031], [7.011, 1.341, 19.397], [3.509, 2.726, 17.704], [7.042, 3.847, 21.739], [9.037, 9.226, 15.928], [5.195, 9.208, 18.001], [7.663, 7.9, 18.309], [7.043, 7.628, 23.118], [0.048, 6.381, 21.537], [3.543, 3.853, 21.749], [5.293, 4.963, 22.022], [3.541, 7.631, 23.124], [0.114, 0.193, 17.851], [5.293, -0.281, 22.031], [0.043, 3.852, 21.748], [8.792, 1.082, 23.511], [1.858, 2.493, 19.621], [1.792, 1.087, 23.518], [3.542, 2.383, 23.142], [5.293, 1.084, 23.509], [0.195, 6.55, 19.491], [6.906, 6.494, 19.457], [0.023, 2.869, 17.975], [1.793, 8.779, 23.555], [1.792, 3.531, 23.562], [5.28, 2.519, 19.507], [8.952, 4.201, 16.194], [8.789, 3.527, 23.56], [0.045, 9.106, 21.739], [3.535, 1.134, 21.555], [5.3, 7.744, 19.472], [1.791, 6.336, 23.502], [3.399, 8.026, 17.92], [7.041, 1.129, 21.553], [8.736, 2.525, 19.706], [-0.302, 6.659, 15.538], [5.252, 5.185, 19.854], [7.099, 2.73, 17.779], [8.739, 3.969, 18.209], [5.297, 0.005, 19.862], [3.531, 6.382, 21.538], [8.835, 9.473, 17.92], [0.044, 7.629, 23.123], [5.295, 8.775, 23.55], [1.793, -0.275, 22.036], [7.043, 9.102, 21.732], [1.837, 7.726, 19.738], [8.782, -0.037, 19.83], [3.541, 9.106, 21.739], [1.698, 9.194, 18.217], [0.042, 2.382, 23.143], [3.559, 1.35, 19.378], [8.794, 6.332, 23.49], [0.056, 1.439, 19.442], [8.793, 4.963, 22.022], [1.792, 4.969, 22.027], [3.559, 6.621, 19.421], [3.593, 5.301, 17.866], [5.296, 3.529, 23.561], [6.932, 5.265, 17.889], [1.792, -0.023, 19.876], [5.291, 6.335, 23.489], [0.044, 1.134, 21.556], [7.042, 2.38, 23.139], [1.812, 5.201, 19.84], [3.518, 0.017, 17.824], [8.791, 8.772, 23.548], [8.799, 5.451, 19.826], [1.859, 3.948, 18.103], [8.794, -0.281, 22.032], [5.288, 2.34, 13.718], [7.041, 6.376, 21.535], [5.264, 3.912, 17.986], [7.983, 1.67, 15.368], [1.388, 3.665, 12.928], [2.904, 10.13, 11.746], [7.001, 0.042, 17.784], [7.48, 6.749, 15.618], [4.861, 9.255, 9.618], [3.363, 6.969, 15.582], [1.539, 4.25, 16.063], [-0.011, 5.069, 16.094], [3.034, 0.918, 12.923], [2.17, 1.358, 15.447], [1.45, 8.93, 16.126], [5.642, 1.646, 10.975], [-0.173, 8.171, 18.412], [-0.023, 8.368, 15.301], [0.102, 5.372, 17.899], [5.513, 8.446, 16.263], [4.694, 1.263, 12.402]]}, "run_times": ["melt and quench of 2 cells with the learned potential PET-MAD, 64 runs (162 atoms): 1,942 to 4,843 s each on 4 vCPUs (AMD EPYC, Intel Xeon).", "r²SCAN relaxation, 128 runs (162 atoms): 213 to 3,487 s each on 16 vCPUs (AMD EPYC, Intel Xeon).", "HSE06 single point, 4 runs (162 atoms): 489 to 642 s each on 16 vCPUs (AMD EPYC)."]}